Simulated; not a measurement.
{"formula": "MgZnO2", "space_group": "Pmc2_1", "property": "Seebeck coefficient against doping and temperature", "of": {"carriers": "holes"}, "method": {"name": "Boltzmann equation at a constant relaxation time, on r²SCAN's bands with spin–orbit coupling", "program": "The DFT code and BoltzTraP2 26.3.1"}, "notes": ["BoltzTraP2 interpolated the bands from 181 k-points that symmetry leaves distinct, and misses further points near the edges by about 1 meV.", "Each mass is that of one parabolic band with as many holes and the same conductivity or Seebeck coefficient.", "The values without an axis are for grains of all orientations side by side.", "While one sign of carrier conducts, the coefficient depends on how the relaxation time changes with energy, and not on its length. The second set of values has scattering in proportion to the density of states, which in doped crystals missed measurements by more, nearly always falling short, and sometimes had the wrong sign.", "Doping only moves the Fermi level in the static crystal's bands, which is crude at 10²¹ per cm³. Phonon drag and polarons are left out, and whether the crystal can be so doped or so heated isn't calculated.", "The remaining notes are on the crystal's structure and ground state.", "The gap in r²SCAN is typically 20 to 30% too narrow, by our tests."], "caution": "Some of these results are doubtful; see the notes after them.", "values": {"net_doping_per_cm3": [1e+18, 1e+19, 1e+20, 1e+21], "seebeck_coefficient_microvolt_per_K": {"300 K": [707, 509, 313, 137], "600 K": [804, 606, 408, 219], "900 K": [860, 662, 464, 270]}, "seebeck_coefficient_with_scattering_by_density_of_states_microvolt_per_K": {"300 K": [649, 451, 257, 89], "600 K": [745, 547, 350, 164], "900 K": [802, 604, 406, 215]}, "seebeck_coefficient_by_axis_microvolt_per_K": {"a": {"300 K": [693, 495, 299, 123], "600 K": [789, 591, 394, 206], "900 K": [850, 652, 454, 262]}, "b": {"300 K": [791, 593, 396, 202], "600 K": [860, 662, 464, 264], "900 K": [896, 698, 500, 301]}, "c": {"300 K": [735, 537, 340, 157], "600 K": [823, 625, 427, 234], "900 K": [868, 670, 472, 275]}}, "conductivity_over_relaxation_time_1e18_per_ohm_m_s": {"300 K": [0.0098, 0.098, 0.96, 8.6], "600 K": [0.0079, 0.079, 0.79, 7.5], "900 K": [0.0069, 0.069, 0.69, 6.6]}, "conductivity_over_relaxation_time_by_axis_1e18_per_ohm_m_s": {"a": {"300 K": [0.022, 0.22, 2.1, 18], "600 K": [0.016, 0.16, 1.6, 14], "900 K": [0.013, 0.13, 1.3, 12]}, "b": {"300 K": [0.0014, 0.014, 0.15, 1.9], "600 K": [0.0021, 0.021, 0.21, 2.2], "900 K": [0.0022, 0.022, 0.22, 2.3]}, "c": {"300 K": [0.0061, 0.061, 0.61, 6.3], "600 K": [0.006, 0.06, 0.6, 6.0], "900 K": [0.0056, 0.056, 0.56, 5.5]}}, "fermi_level_below_the_valence_band_top_eV": {"300 K": [-0.15, -0.09, -0.03, 0.05], "600 K": [-0.36, -0.24, -0.12, 0.01], "900 K": [-0.6, -0.42, -0.24, -0.05]}, "conductivity_mass_in_electron_masses": {"300 K": [2.9, 2.9, 2.9, 3.3], "600 K": [3.5, 3.6, 3.6, 3.8], "900 K": [4.1, 4.1, 4.1, 4.2]}, "seebeck_mass_in_electron_masses": {"300 K": [5.2, 5.2, 5.2, 5.4], "600 K": [5.5, 5.5, 5.6, 5.7], "900 K": [5.7, 5.7, 5.7, 5.7]}, "highest_power_factor_over_relaxation_time_1e10_W_per_m_K2_s": {"300 K": 16, "600 K": 36, "900 K": 48}, "doping_at_that_power_factor_per_cm3": {"300 K": 9e+20, "600 K": 1e+21, "900 K": 1e+21}, "seebeck_coefficient_at_that_power_factor_microvolt_per_K": {"300 K": 145, "600 K": 219, "900 K": 270}, "gap_of_these_bands_eV": 2.66}, "structure": {"cell": {"a": 3.265, "b": 5.614, "c": 5.153}, "sites": [["Mg", "2a", 0, 0.1706, 0], ["Zn", "2b", 0.5, 0.3329, 0.5002], ["O", "2a", 0, 0.1638, 0.6163], ["O", "2b", 0.5, 0.3324, 0.1146]], "relaxed_in": "r²SCAN", "starting_structure": "an ordered model of a disordered alloy, made by putting other elements into a structure from the Materials Project or the Crystallography Open Database and relaxing it with the learned potential PET-OMat"}, "ground_state": {"method": "r²SCAN", "program": "dft", "energy_above_hull_meV_per_atom": 51, "magnetic_order": "none"}, "notes_on_the_results": {"notes": ["The bands have a gap of 2.66 eV, against a gap of 2.66 eV without spin–orbit coupling.", "Within 0.3 eV of their top, the valence bands have maxima at Γ (one valley), at Γ (one valley, with one spin, 0.03 eV lower), at Γ (one valley, 0.07 eV lower), at the zone-boundary point k = (0, 0, 0.5) (one valley, with one spin, 0.19 eV lower) and further off at other points. Here k is in the reciprocal axes of the conventional cell. Valleys with a barrier of under 15 meV between them count as one. Where the coupling parts the spins, a valley that is named for a point may lie beside it.", "The highest power factor is sought among the dopings of 10¹⁷ to 10²¹ per cm³ that give the coefficient the carriers' own sign, and leave the Fermi level within 0.5 eV of the gap. At 600 and 900 K it is still rising at one of those limits."], "on_the_method": {"known_error": "In our only tests with gaps over 1 eV in r²SCAN, on three oxides and TiCoSb, whose gaps reach 2.2 eV, it fell short of all 14 measured coefficients, typically by a third."}}, "run_times": {"this_property": ["r²SCAN+SOC single point with band energies, 3 runs (8 atoms, 90 k-points): from 7 s (bands at 38 k-points) to 11 s (bands at 81 k-points) on 16 vCPUs (AMD EPYC), summing to 27 s.", "BoltzTraP2, band interpolation and Boltzmann transport (8 atoms, 16 bands, 181 irreducible k-points): 12 s on 4 vCPUs (Intel Xeon).", "BoltzTraP2, band interpolation and search for valleys (8 atoms, 16 bands, 181 irreducible k-points): 4 s on 4 vCPUs (Intel Xeon).", "Together these used 8.3 vCPU-minutes."]}}